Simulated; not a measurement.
{"formula": "RhAuGa4", "space_group": "Imma", "property": "electric field gradients and quadrupole couplings", "method": {"name": "r²SCAN", "program": "dft", "known_error": "These runs use's own PAW data, which differ from the ground state's."}, "notes": ["The gradients are for atoms at rest. Vzz is the tensor's principal value of largest size. A coupling is the size of eQVzz/h, for the isotope's tabulated quadrupole moment Q (Stone, IAEA, INDC(NDS)-0833, 2021). A site's number counts its element's sites in the structure's order.", "Spin–orbit coupling is left out, which can move the gradients at and beside Au. In our tests it moved some heavy elements' by next to nothing, and Bi's in Bi₂Se₃ by over half."], "caution": "Some of these results are doubtful; see the notes after them.", "structure": {"cell": {"a": 5.881, "b": 6.218, "c": 11.623}, "sites": [["Rh", "4e", 0, 0.25, 0.1191], ["Au", "4e", 0, 0.25, 0.6323], ["Ga", "8f", 0.2387, 0, 0], ["Ga", "8g", 0.25, 0.0279, 0.25]], "relaxed_in": "r²SCAN", "starting_structure": "a calculated one from the Alexandria database"}, "values": {"sites": {"Rh": {"Vzz_1e21_V_per_m2": 0.67, "asymmetry": 0.36}, "Au": {"Vzz_1e21_V_per_m2": -11.6, "asymmetry": 0.06, "Vzz_axis": "along b", "isotope": "197Au", "quadrupole_coupling_size_MHz": 153, "highest_NQR_line_MHz": 76.4}, "Ga1": {"Vzz_1e21_V_per_m2": -5.63, "asymmetry": 0.76, "isotope": "69Ga", "quadrupole_coupling_size_MHz": 23.3, "highest_NQR_line_MHz": 12.7}, "Ga2": {"Vzz_1e21_V_per_m2": -5.76, "asymmetry": 0.97, "isotope": "69Ga", "quadrupole_coupling_size_MHz": 23.8, "highest_NQR_line_MHz": 13.7}}}, "ground_state": {"method": "r²SCAN", "program": "dft", "energy_above_hull_meV_per_atom": 33, "magnetic_order": "none"}, "notes_on_the_results": {"notes": ["At Au, a coarser mesh of k-points changes the gradient by 6%.", "By Löwdin's projections in the DFT code, Au's d orbitals hold 9.52 electrons, and dxy + dx²−y² − (dxz + dyz)/2 − dz² is +0.03, with z along the axis of Vzz. These counts move charge from anions to cations, so they compare only between sites with like neighbours, and to about 0.03 electron. A positive imbalance makes Vzz more positive, but uneven p orbitals, which aren't counted, often outweigh it.", "The gradient at Au is less sure than the known error says. Those of linear gold(I) were 11 to 38% too small, and those of square-planar gold(III) up to 1.9 mm/s off, most of all where the measured one is near zero.", "At Rh, Ga1 and Ga2, a coarser mesh of k-points may change the gradient by up to a quarter, or by 0.04 × 10²¹ V/m² where it is small.", "Where the asymmetry is near 1, Vzz's sign and axis say little.", "The remaining notes are on the crystal's structure and ground state.", "The crystal's relaxation began in space group C2/m with 12 atoms in the primitive cell, and ended within 0.03 Å of the higher symmetry of space group Imma."]}, "run_times": {"this_property": ["r²SCAN single point with electric field gradients (12 atoms, 864 k-points): 23 s on 16 vCPUs (Intel Xeon).", "r²SCAN single point with electric field gradients on a coarser k-mesh as a check (12 atoms, 432 k-points): 95 s on 4 vCPUs (Intel Xeon).", "r²SCAN single point (12 atoms, 432 k-points): 27 s on 16 vCPUs (AMD EPYC).", "Together these used 20 vCPU-minutes."]}}